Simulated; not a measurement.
{"formula": "V12Sn3As", "space_group": "Pmmm", "property": "relaxed structure and formation energy", "method": {"name": "r²SCAN", "program": "dft", "known_error": "On magnetic metals in our tests, it missed measured formation enthalpies by 0.08 eV per atom and volumes by 2% on average. Its competing phases and elements may have used any of our builds. Put on one zero, their energies agreed within 0.13 meV per atom in nine of ten, but about one magnetic run in fifty ended in another state."}, "notes": ["A learned potential took the relaxation's first steps, and DFT finished it. No distortion of lower symmetry was looked for, except any that an order of spins or orbitals brings, so the crystal may be unstable against one.", "The values with spin–orbit coupling rest on a further run, with no atom moved and the spins started along c. All the others leave it out.", "The hull is built from a list of measured and predicted phases of these elements, in the same method. Most of those were relaxed by a learned potential and then loosely by DFT, which in a few left the potential's cell as it was.", "In our tests the cohesive energies of 22 transition metals missed by 0.4 eV per atom on average, and a compound carries its elements' errors in proportion.", "The states at the Fermi level are averaged over about 0.1 eV.", "A label such as V1 counts that element's sites, in the structure's order.", "Our list of phases has no other structure of this formula, so none was compared.", "r²SCAN puts grey tin, the reference for Sn, about 0.1 eV per atom too far below white tin, the metal (against the real difference in Mehl et al., arXiv:2010.07168). So a metal's formation energy can be about 0.1 eV too high for each Sn atom, as our fit to measured intermetallics also finds, with a wide scatter. That changes its energy above the hull only where elemental Sn is a competing phase.", "r²SCAN can give a metal moments that are too large, or that the real one lacks, and can choose the wrong order."], "structure": {"cell": {"a": 4.895, "b": 4.897, "c": 9.804}, "sites": [["V", "2i", 0.2492, 0, 0], ["V", "2j", 0.2637, 0, 0.5], ["V", "2r", 0, 0.5, 0.1265], ["V", "2r", 0, 0.5, 0.3819], ["V", "4v", 0.5, 0.2572, 0.262], ["Sn", "1f", 0.5, 0.5, 0], ["Sn", "2q", 0, 0, 0.2525], ["As", "1h", 0.5, 0.5, 0.5]], "relaxed_in": "r²SCAN", "before_relaxation": {"source": "a calculated one, made by putting other elements into a structure from the Materials Project or the Crystallography Open Database and relaxing it with the learned potential PET-OMat", "space_group": "Pmmm", "cell": {"a": 4.905, "b": 4.91, "c": 9.826}, "sites": [["V", "2i", 0.2451, 0, 0], ["V", "2j", 0.2658, 0, 0.5], ["V", "2r", 0, 0.5, 0.1265], ["V", "2r", 0, 0.5, 0.3826], ["V", "4v", 0.5, 0.2587, 0.2605], ["Sn", "1f", 0.5, 0.5, 0], ["Sn", "2q", 0, 0, 0.2521], ["As", "1h", 0.5, 0.5, 0.5]]}}, "values": {"formation_energy_eV_per_atom": -0.206, "energy_above_hull_meV_per_atom": 36, "cohesive_energy_eV_per_atom": 4.5, "band_gap_eV": 0.0, "states_at_fermi_level_per_eV_per_atom": 0.9, "unenhanced_sommerfeld_coefficient_mJ_per_K2_per_mol_of_atoms": 2.12, "density_g_per_cm3": 7.37, "volume_Å3_per_atom": 14.69, "magnetic_order": "antiferromagnetic", "kind_of_order_is_decided_in_this_method": true, "net_moment_μB_per_formula_unit": 0.0, "formation_energy_with_spin_orbit_eV_per_atom": -0.206, "band_gap_with_spin_orbit_eV": 0.0, "states_at_fermi_level_with_spin_orbit_per_eV_per_atom": 0.9, "dimensions_of_bonding": 3, "is_polar": false, "nearest_neighbours_Å": {"V–V": 2.31, "V–As": 2.62, "V–Sn": 2.74}, "neighbours": {"V1": "10 V (2 at 2.44 to 2.45 and 8 at 3.00 to 3.11 Å) and 4 Sn (2 at 2.74 and 2 at 2.76 Å)", "V2 and V4": "10 V (2 at 2.31 to 2.58 and 8 at 2.89 to 3.00 Å), 2 As at 2.71 Å and 2 Sn at 2.75 to 2.76 Å", "V3": "10 V (2 at 2.48 to 2.50 and 8 at 3.00 to 3.03 Å) and 4 Sn at 2.74 Å", "V5": "10 V (2 at 2.38 to 2.52 and 8 at 2.89 to 3.11 Å), 1 As at 2.62 Å and 3 Sn (2 at 2.75 and 1 at 2.83 Å)", "Sn1 and Sn2": "12 V at 2.74 to 2.83 Å [distorted icosahedron]", "As": "12 V (4 at 2.62 and 8 at 2.71 Å) [distorted AsV₁₂ icosahedron]"}, "lowest_mixture_of_other_formulas": [{"formula": "V3Sn", "space_group": "Pm-3n", "share_of_atoms": 0.75, "formation_energy_eV_per_atom": -0.147, "structure_is_from": "the Materials Project"}, {"formula": "V3As", "space_group": "Pm-3n", "share_of_atoms": 0.25, "formation_energy_eV_per_atom": -0.527, "structure_is_from": "the Materials Project"}], "energy_above_that_mixture_meV_per_atom": 36}, "notes_on_the_results": {"notes": ["The formation energy is relative to bcc V, grey Sn and black As (not its usual form)."]}, "run_times": {"relaxation_and_ground_state": ["The learned potential PET-OMat, first guess at the structure, which DFT may not use (16 atoms): 9 s on 4 vCPUs (AMD EPYC).", "r²SCAN single point, 6 runs (16 atoms): from 15 s (180 k-points, light settings) to 42 s (48 k-points, spin-polarised) on 4 vCPUs (AMD EPYC), summing to 2.5 min.", "r²SCAN single point, 48 runs: from 12 s (16 atoms, 392 k-points) to 1.9 min (16 atoms, 180 k-points, spin-polarised, light settings) on 16 vCPUs (AMD EPYC), summing to 36 min.", "r²SCAN relaxation, 5 runs (spin-polarised, 6 steps): from 49 s (16 atoms, 180 k-points) to 86 s (32 atoms, 90 k-points) on 16 vCPUs (AMD EPYC), summing to 5.2 min.", "r²SCAN single point with band energies (32 atoms, 192 k-points, bands at 120 k-points, spin-polarised): 3.5 min on 16 vCPUs (AMD EPYC).", "r²SCAN single point with density of states (32 atoms, 54 k-points, 432-point k-mesh for the density of states, spin-polarised): 1.7 min on 16 vCPUs (AMD EPYC).", "r²SCAN+SOC single point with density of states (32 atoms, 54 k-points, 432-point k-mesh for the density of states): 5.1 min on 16 vCPUs (AMD EPYC).", "Together these used 14 vCPU-hours."]}}